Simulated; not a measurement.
{"formula": "Rb2AcF6", "space_group": "Immm", "property": "band gap", "method": {"name": "HSE06, without phonons or spin–orbit coupling", "program": "dft", "known_error": "We have no test on such magnets, and in our tests on 44 magnetic insulators of 3d metals HSE06 missed the measured gap by 0.7 eV on average."}, "notes": ["HSE06 with spin–orbit coupling isn't set up here for magnets.", "Spin–orbit coupling, which is left out, may change this gap.", "Coordinates of k are in the reciprocal axes of the conventional cell.", "The remaining notes are on the crystal's structure and ground state.", "The ground state's two gaps alone don't show whether spin–orbit coupling has inverted the bands.", "r²SCAN can give a metal moments that are too large, or that the real one lacks, and can choose the wrong order."], "caution": "The crystal's structure or ground state is in some doubt; see the notes after the results.", "values": {"band_gap_eV": 0.37, "gap_type": "direct", "valence_top_at": "zone-boundary point k = (0, 0, 1)", "conduction_bottom_at": "zone-boundary point k = (0, 0, 1)", "least_direct_gap_eV": 0.37, "band_gap_with_spin_orbit_eV": null, "sizes_of_the_largest_moments_within_atomic_spheres_μB": {"F": 0.23}}, "structure": {"cell": {"a": 4.38, "b": 6.413, "c": 13.215}, "sites": [["Rb", "4i", 0, 0, 0.3349], ["Ac", "2a", 0, 0, 0], ["F", "4h", 0, 0.2941, 0.5], ["F", "8l", 0, 0.2225, 0.1463]], "relaxed_in": "r²SCAN", "starting_structure": "a calculated one from the Alexandria database"}, "ground_state": {"method": "r²SCAN", "program": "dft", "energy_above_hull_meV_per_atom": 101, "band_gap_eV": 0.0, "band_gap_with_spin_orbit_eV": 0.08, "magnetic_order": "ferromagnetic", "kind_of_order_is_decided_in_this_method": false}, "notes_on_the_results": {"notes": ["Both edges belong to the minority spin.", "The remaining notes are on the crystal's structure and ground state.", "Another structure of this formula, one built by analogy with a form of Rb₂TbF₆, in space group C2/c, lies 40 meV per atom below the crystal.", "The magnetic order is undecided, since the lowest states are too close to rank with confidence.", "The crystal's carriers and moments are those of holes in its anions' p bands. A functional without exact exchange spreads such holes too far, and so can a hybrid on the same symmetric structure. A real crystal would probably trap them, on single anions or in bonds between two, and not be a magnetic metal."]}, "run_times": {"this_property": ["HSE06 single point with band energies, 2 runs (9 atoms, 72 k-points, spin-polarised): 59 s (bands at 8 k-points) and 65 s (bands at 4 k-points) on 16 vCPUs (Intel Xeon)."]}}